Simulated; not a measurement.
{"material": "PbSnO₃/Ca₀.₅Pb₀.₅ZrO₃ on YInO₃(001)", "family": "junctions of perovskite oxides", "design": {"substrate": "YInO3", "face": "001", "first": "PbSnO3", "second": "Ca0.5Pb0.5ZrO3"}, "junction": "PbSnO₃/Ca₀.₅Pb₀.₅ZrO₃ on YInO₃(001)", "structure": "perovskite", "substrate": "YInO₃", "face": "(001)", "method": {"program": "dft", "version": "0.2.0 for most permittivities and relaxations of superlattices", "settings": "PAW at 520 eV. Each layer is relaxed in r²SCAN as a strained bulk crystal. Its band edges are those of a dielectric-dependent hybrid, which is PBE0 with its share of exact exchange set once to the inverse of the layer's electronic permittivity in r²SCAN. r²SCAN adds the shifts from a finer k-mesh and from spin–orbit coupling. The potentials at the atoms of an r²SCAN superlattice line up the two layers, whose middles are held while the interfaces relax, and the barriers are the mean of its two interfaces'."}, "check_against_measurements": {"summary": "The barrier for holes was compared with five measured junctions (Schafranek et al., 2011; Treske et al., 2015; Baniecki et al., 2017; Kim et al., 2019; Hoffmann et al., 2026), which are too few for a verdict. Two of the five are photoemission values that their authors think 0.3 and 0.4 eV too small, and two more junctions were left out since laboratories disagree. Its mean error was 0.58 eV in a value, more than the measured values' mean size of 0.34 eV, and 0.43 eV in a change between two junctions, which beats predicting no change (0.73 eV) only through one of the five. Two barriers calculated as 1.1 eV were measured as 0.16 and 0.30 eV, and one calculated as −0.54 eV as 0.15 eV. HSE06, which hadn't been chosen beforehand, did better on the same five, with 0.37 eV in a value and 0.16 eV in a change. The barrier for electrons did worse than predicting no change, with a mean error of 1.2 eV on six junctions, whose values were derived from valence offsets and gaps, or from tunnelling fits that their authors call underestimates (Kim et al., 2017 and 2019; Cho et al., 2021). Alloys and the gaps are unchecked.", "properties": {"barrier for holes": {"bar": "missed, with too few cases, an error in a change of 0.43 eV, against a bar of 0.35 and 0.73 for predicting no change, and an error in a value of 0.58 eV, against a bar of 0.17", "least_change_taken_as_resolved": "0.75 eV"}}, "failed": {"barrier for electrons": "an error in a change of 0.83 eV, against a bar of 0.13 and 0.27 for predicting no change"}}, "warnings": "An alloy is one small ordered cell, the interfaces are undoped, and the atoms don't vibrate. Whether a layer could be grown, or would relax its strain, separate or take another structure, is untested. Each bulk layer keeps a centre of inversion, so a ferroelectric is calculated unpolarised. The superlattice's free planes can polarise. In five junctions with a titanate, barring their moves in the plane changed the r²SCAN line-up by up to 0.05 eV. Relaxed in the DFT code's r²SCAN, eleven alloys' lattice constants lay from 0.1% below to 0.8% above the interpolated ones, so an alloy's strains can be out by that much. Two B cations in equal amounts are in rock-salt order, whose gap may be far from a random alloy's. The layers share an AO plane at one interface and a BO₂ plane at the other, and the barriers are the mean of the two. Those planes leave no charge even where the cations' valences differ, so any electron gas is left out.", "definitions": "The barrier for electrons is the second layer's conduction edge less the first's, and that for holes is the first's valence edge less the second's. Of the four methods, the last is the result, and the only one that the check against measurements speaks of. The substrate only sets the lattice in the plane. Strain is positive under tension, against a lattice that in an alloy is interpolated linearly between calculated ones.", "barriers_from_the_first_layer_into_the_second_eV": {"r²SCAN": {"electrons": 1.512, "holes": -0.481}, "HSE06": {"electrons": 1.69, "holes": -0.599}, "dielectric-dependent hybrid": {"electrons": 1.744, "holes": -0.482}, "that hybrid with spin–orbit coupling": {"electrons": 1.738, "holes": -0.503}}, "calculated_alignment": "staggered (type II)", "layers": [{"material": "PbSnO₃", "is_an_ordered_model_of_an_alloy": false, "strains_along_the_cell_vectors_in_the_plane_percent": [-1.44, -1.44], "principal_strains_in_the_plane_percent": [-1.44, -1.44], "strain_along_the_growth_percent": 1.59, "mean_bonds_A": {"Sn–O": 2.06}, "mean_B_O_B_angles_degrees": {"in the plane": 158.0, "across the plane": 162.6}, "electronic_permittivity_r2scan": 5.58, "share_of_exact_exchange": 0.179, "orbitals_of_the_edges_r2scan": {"valence": {"O 2p": 0.748, "Pb 6s": 0.24}, "conduction": {"O 2s": 0.127, "O 2p": 0.254, "Sn 5s": 0.566, "Pb 6s": 0.045, "Pb 6p": 0.007}}, "gap_eV": {"r²SCAN": 2.258, "HSE06": 2.945, "dielectric-dependent hybrid": 3.088, "that hybrid with spin–orbit coupling": 3.071}, "structure_before_relaxing_A": {"symbols": ["O", "O", "O", "O", "O", "O", "O", "O", "O", "O", "O", "O", "Sn", "Sn", "Sn", "Sn", "Pb", "Pb", "Pb", "Pb"], "cell": [[5.676, 0.0, 0.0], [0.0, 5.676, 0.0], [0.0, 0.0, 8.215246]], "positions": [[1.2771, 1.5609, -0.205393], [4.1151, 1.2771, 0.205393], [1.5609, 4.3989, -0.205393], [4.3989, 4.1151, 0.205393], [0.283784, 0.0, 2.053812], [2.554216, 2.838, 2.053812], [1.2771, 1.5609, 4.313016], [4.1151, 1.2771, 3.90223], [1.5609, 4.3989, 4.313016], [4.3989, 4.1151, 3.90223], [-0.283784, 0.0, 6.161435], [3.121784, 2.838, 6.161435], [0.0, 0.0, 0.0], [2.838, 2.838, 0.0], [0.0, 0.0, 4.107623], [2.838, 2.838, 4.107623], [2.838, 0.0, 2.053812], [0.0, 2.838, 2.053812], [2.838, 0.0, 6.161435], [0.0, 2.838, 6.161435]]}, "structure_after_relaxing_A": {"symbols": ["O", "O", "O", "O", "O", "O", "O", "O", "O", "O", "O", "O", "Sn", "Sn", "Sn", "Sn", "Pb", "Pb", "Pb", "Pb"], "cell": [[5.676, 0.0, 0.0], [0.0, 5.676, 0.0], [0.0, 0.0, 8.273162]], "positions": [[1.184312, 1.650252, 8.064394], [4.022312, 1.187748, 0.208768], [1.653688, 4.488252, 8.064394], [4.491688, 4.025748, 0.208768], [0.313912, 0.040249, 2.068291], [2.524088, 2.878249, 2.068291], [1.184312, 1.650252, 4.345349], [4.022312, 1.187748, 3.927813], [1.653688, 4.488252, 4.345349], [4.491688, 4.025748, 3.927813], [5.362088, -0.040249, 6.204872], [3.151912, 2.797751, 6.204872], [-0.0, 0.0, -0.0], [2.838, 2.838, -0.0], [0.0, 0.0, 4.136581], [2.838, 2.838, 4.136581], [2.826014, -0.102254, 2.068291], [0.011986, 2.735746, 2.068291], [2.849986, 0.102254, 6.204872], [-0.011986, 2.940254, 6.204872]]}}, {"material": "Ca₀.₅Pb₀.₅ZrO₃", "is_an_ordered_model_of_an_alloy": true, "strains_along_the_cell_vectors_in_the_plane_percent": [-1.42, -1.42], "principal_strains_in_the_plane_percent": [-1.42, -1.42], "strain_along_the_growth_percent": 1.22, "mean_bonds_A": {"Zr–O": 2.095}, "mean_B_O_B_angles_degrees": {"in the plane": 149.5, "across the plane": 152.3}, "electronic_permittivity_r2scan": 5.04, "share_of_exact_exchange": 0.198, "orbitals_of_the_edges_r2scan": {"valence": {"O 2p": 0.734, "Pb 6s": 0.256, "Pb 6p": 0.006}, "conduction": {"O 2p": 0.012, "Zr 4d": 0.953, "Pb 6p": 0.028}}, "gap_eV": {"r²SCAN": 3.289, "HSE06": 4.036, "dielectric-dependent hybrid": 4.351, "that hybrid with spin–orbit coupling": 4.306}, "structure_before_relaxing_A": {"symbols": ["O", "O", "O", "O", "O", "O", "O", "O", "O", "O", "O", "O", "Zr", "Zr", "Zr", "Zr", "Ca", "Pb", "Ca", "Pb"], "cell": [[5.676, 0.0, 0.0], [0.0, 5.676, 0.0], [0.0, 0.0, 8.21439]], "positions": [[1.2771, 1.5609, -0.205336], [4.1151, 1.2771, 0.205336], [1.5609, 4.3989, -0.205336], [4.3989, 4.1151, 0.205336], [0.283833, 0.0, 2.053598], [2.554167, 2.838, 2.053598], [1.2771, 1.5609, 4.312531], [4.1151, 1.2771, 3.90186], [1.5609, 4.3989, 4.312531], [4.3989, 4.1151, 3.90186], [-0.283833, 0.0, 6.160793], [3.121833, 2.838, 6.160793], [0.0, 0.0, 0.0], [2.838, 2.838, 0.0], [0.0, 0.0, 4.107195], [2.838, 2.838, 4.107195], [2.838, 0.0, 2.053598], [0.0, 2.838, 2.053598], [2.838, 0.0, 6.160793], [0.0, 2.838, 6.160793]]}, "structure_after_relaxing_A": {"symbols": ["O", "O", "O", "O", "O", "O", "O", "O", "O", "O", "O", "O", "Zr", "Zr", "Zr", "Zr", "Ca", "Pb", "Ca", "Pb"], "cell": [[5.676, 0.0, 0.0], [0.0, 5.676, 0.0], [0.0, 0.0, 8.243647]], "positions": [[1.162627, 1.674304, 7.908355], [3.941271, 1.108379, 0.407791], [1.734729, 4.567621, 7.835856], [4.513373, 4.001696, 0.335291], [0.533207, 0.006063, 2.060912], [2.421387, 3.081349, 2.060912], [1.162627, 1.674304, 4.457115], [3.941271, 1.108379, 3.714032], [1.734729, 4.567621, 4.529615], [4.513373, 4.001696, 3.786532], [5.142793, -0.006063, 6.182735], [3.254613, 2.594651, 6.182735], [0.0, 0.0, 0.0], [2.838, 2.838, 0.0], [0.0, 0.0, 4.121823], [2.838, 2.838, 4.121823], [2.87194, -0.215562, 2.060912], [-0.033694, 2.698002, 2.060912], [2.80406, 0.215562, 6.182735], [0.033694, 2.977998, 6.182735]]}}], "superlattice": {"thicknesses_A": {"Ca₀.₅Pb₀.₅ZrO₃": 22.7, "PbSnO₃": 26.9}, "atoms_held": [1, 3, 6, 8, 11, 14, 17, 20, 23, 26, 29, 31, 34, 36, 39, 42, 45, 48, 51, 53, 56, 59, 63, 66, 70, 73, 76, 79, 82, 85, 89, 92, 95, 98, 102, 105, 108, 111, 115, 118], "structure_before_relaxing_A": {"symbols": ["O", "O", "O", "O", "O", "O", "O", "O", "O", "O", "O", "O", "O", "O", "O", "O", "O", "O", "O", "O", "O", "O", "O", "O", "O", "O", "O", "O", "O", "O", "O", "O", "O", "Zr", "Zr", "Zr", "Zr", "Zr", "Zr", "Zr", "Zr", "Zr", "Zr", "Zr", "Ca", "Ca", "Ca", "Pb", "Pb", "Pb", "Ca", "Ca", "Pb", "Pb", "Pb", "O", "O", "O", "O", "O", "O", "O", "O", "O", "O", "O", "O", "O", "O", "O", "O", "O", "O", "O", "O", "O", "O", "O", "O", "O", "O", "O", "O", "O", "O", "O", "O", "O", "O", "O", "O", "O", "O", "O", "Sn", "Sn", "Sn", "Sn", "Sn", "Sn", "Sn", "Sn", "Sn", "Sn", "Sn", "Sn", "Sn", "Pb", "Pb", "Pb", "Pb", "Pb", "Pb", "Pb", "Pb", "Pb", "Pb", "Pb", "Pb", "Pb"], "cell": [[5.676, 0.0, 0.0], [0.0, 5.676, 0.0], [0.0, 0.0, 49.557806]], "positions": [[1.162627, 1.674304, 49.222514], [1.162627, 1.674304, 7.908355], [1.162627, 1.674304, 16.152002], [3.941271, 1.108379, 8.651438], [3.941271, 1.108379, 16.895085], [1.734729, 4.567621, 49.150015], [1.734729, 4.567621, 7.835856], [1.734729, 4.567621, 16.079503], [4.513373, 4.001696, 8.578938], [4.513373, 4.001696, 16.822585], [0.533207, 0.006063, 2.060912], [0.533207, 0.006063, 10.304559], [0.533207, 0.006063, 18.548206], [2.421387, 3.081349, 2.060912], [2.421387, 3.081349, 10.304559], [2.421387, 3.081349, 18.548206], [1.162627, 1.674304, 4.457115], [1.162627, 1.674304, 12.700762], [1.162627, 1.674304, 20.944409], [3.941271, 1.108379, 3.714032], [3.941271, 1.108379, 11.957679], [3.941271, 1.108379, 20.201326], [1.734729, 4.567621, 4.529615], [1.734729, 4.567621, 12.773262], [1.734729, 4.567621, 21.016909], [4.513373, 4.001696, 3.786532], [4.513373, 4.001696, 12.030179], [4.513373, 4.001696, 20.273826], [5.142793, 5.669937, 6.182735], [5.142793, 5.669937, 14.426382], [3.254613, 2.594651, 6.182735], [3.254613, 2.594651, 14.426382], [3.254613, 2.594651, 22.670029], [0.0, 0.0, 0.0], [0.0, 0.0, 8.243647], [0.0, 0.0, 16.487294], [2.838, 2.838, 8.243647], [2.838, 2.838, 16.487294], [0.0, 0.0, 4.121823], [0.0, 0.0, 12.36547], [0.0, 0.0, 20.609117], [2.838, 2.838, 4.121823], [2.838, 2.838, 12.36547], [2.838, 2.838, 20.609117], [2.87194, 5.460438, 2.060912], [2.87194, 5.460438, 10.304559], [2.87194, 5.460438, 18.548206], [5.642306, 2.698002, 2.060912], [5.642306, 2.698002, 10.304559], [5.642306, 2.698002, 18.548206], [2.80406, 0.215562, 6.182735], [2.80406, 0.215562, 14.426382], [0.033694, 2.977998, 6.182735], [0.033694, 2.977998, 14.426382], [0.033694, 2.977998, 22.670029], [1.184312, 1.650252, 24.529552], [1.184312, 1.650252, 32.802714], [1.184312, 1.650252, 41.075876], [4.022312, 1.187748, 24.947088], [4.022312, 1.187748, 33.22025], [4.022312, 1.187748, 41.493412], [4.022312, 1.187748, 0.208768], [1.653688, 4.488252, 24.529552], [1.653688, 4.488252, 32.802714], [1.653688, 4.488252, 41.075876], [4.491688, 4.025748, 24.947088], [4.491688, 4.025748, 33.22025], [4.491688, 4.025748, 41.493412], [4.491688, 4.025748, 0.208768], [0.313912, 0.040249, 26.806611], [0.313912, 0.040249, 35.079773], [0.313912, 0.040249, 43.352935], [2.524088, 2.878249, 26.806611], [2.524088, 2.878249, 35.079773], [2.524088, 2.878249, 43.352935], [1.184312, 1.650252, 29.083669], [1.184312, 1.650252, 37.356831], [1.184312, 1.650252, 45.629993], [4.022312, 1.187748, 28.666133], [4.022312, 1.187748, 36.939295], [4.022312, 1.187748, 45.212457], [1.653688, 4.488252, 29.083669], [1.653688, 4.488252, 37.356831], [1.653688, 4.488252, 45.629993], [4.491688, 4.025748, 28.666133], [4.491688, 4.025748, 36.939295], [4.491688, 4.025748, 45.212457], [5.362088, 5.635751, 22.67003], [5.362088, 5.635751, 30.943192], [5.362088, 5.635751, 39.216354], [5.362088, 5.635751, 47.489516], [3.151912, 2.797751, 30.943192], [3.151912, 2.797751, 39.216354], [3.151912, 2.797751, 47.489516], [0.0, 0.0, 24.73832], [0.0, 0.0, 33.011482], [0.0, 0.0, 41.284644], [2.838, 2.838, 24.73832], [2.838, 2.838, 33.011482], [2.838, 2.838, 41.284644], [2.838, 2.838, -0.0], [0.0, 0.0, 28.874901], [0.0, 0.0, 37.148063], [0.0, 0.0, 45.421225], [2.838, 2.838, 28.874901], [2.838, 2.838, 37.148063], [2.838, 2.838, 45.421225], [2.826014, 5.573746, 26.806611], [2.826014, 5.573746, 35.079773], [2.826014, 5.573746, 43.352935], [0.011986, 2.735746, 26.806611], [0.011986, 2.735746, 35.079773], [0.011986, 2.735746, 43.352935], [2.849986, 0.102254, 22.67003], [2.849986, 0.102254, 30.943192], [2.849986, 0.102254, 39.216354], [2.849986, 0.102254, 47.489516], [5.664014, 2.940254, 30.943192], [5.664014, 2.940254, 39.216354], [5.664014, 2.940254, 47.489516]]}, "structure_after_relaxing_A": {"symbols": ["O", "O", "O", "O", "O", "O", "O", "O", "O", "O", "O", "O", "O", "O", "O", "O", "O", "O", "O", "O", "O", "O", "O", "O", "O", "O", "O", "O", "O", "O", "O", "O", "O", "Zr", "Zr", "Zr", "Zr", "Zr", "Zr", "Zr", "Zr", "Zr", "Zr", "Zr", "Ca", "Ca", "Ca", "Pb", "Pb", "Pb", "Ca", "Ca", "Pb", "Pb", "Pb", "O", "O", "O", "O", "O", "O", "O", "O", "O", "O", "O", "O", "O", "O", "O", "O", "O", "O", "O", "O", "O", "O", "O", "O", "O", "O", "O", "O", "O", "O", "O", "O", "O", "O", "O", "O", "O", "O", "O", "Sn", "Sn", "Sn", "Sn", "Sn", "Sn", "Sn", "Sn", "Sn", "Sn", "Sn", "Sn", "Sn", "Pb", "Pb", "Pb", "Pb", "Pb", "Pb", "Pb", "Pb", "Pb", "Pb", "Pb", "Pb", "Pb"], "cell": [[5.676, 0.0, 0.0], [0.0, 5.676, 0.0], [0.0, 0.0, 49.557806]], "positions": [[1.176361, 1.691414, 49.311868], [1.162627, 1.674304, 7.908355], [1.157554, 1.676749, 16.146334], [3.941271, 1.108379, 8.651438], [3.929116, 1.098391, 16.884706], [1.685838, 4.510697, 49.322816], [1.734729, 4.567621, 7.835856], [1.730785, 4.566945, 16.090464], [4.513373, 4.001696, 8.578938], [4.510441, 4.003084, 16.806719], [0.488829, 0.020147, 2.067729], [0.533207, 0.006063, 10.304559], [0.51254, 0.021719, 18.534509], [2.449345, 3.055803, 2.058699], [2.421387, 3.081349, 10.304559], [2.450933, 3.058153, 18.544517], [1.143841, 1.68447, 4.440489], [1.162627, 1.674304, 12.700762], [1.094966, 1.753195, 20.856334], [3.91489, 1.083714, 3.716998], [3.941271, 1.108379, 11.957679], [3.944751, 1.109203, 20.205369], [1.732007, 4.569438, 4.505337], [1.734729, 4.567621, 12.773262], [1.748019, 4.581361, 20.827217], [4.529959, 3.979307, 3.822627], [4.513373, 4.001696, 12.030179], [4.516888, 4.008831, 20.330733], [5.140542, 5.679234, 6.185788], [5.142793, 5.669937, 14.426382], [3.2467, 2.589118, 6.178125], [3.254613, 2.594651, 14.426382], [3.161831, 2.834306, 22.71109], [0.010025, 0.010223, 0.029414], [0.0, 0.0, 8.243647], [-0.01159, 0.0055, 16.472778], [2.838, 2.838, 8.243647], [2.842071, 2.834647, 16.481268], [-0.019166, 0.004912, 4.134662], [0.0, 0.0, 12.36547], [0.022345, 0.003978, 20.572103], [2.839657, 2.834051, 4.117869], [2.838, 2.838, 12.36547], [2.838124, 2.809572, 20.599002], [2.843194, 5.462268, 2.0303], [2.87194, 5.460438, 10.304559], [2.854675, 5.443816, 18.544734], [5.655112, 2.72603, 2.039114], [5.642306, 2.698002, 10.304559], [5.660816, 2.717078, 18.562971], [2.798284, 0.211898, 6.174714], [2.80406, 0.215562, 14.426382], [0.030052, 2.976551, 6.176033], [0.033694, 2.977998, 14.426382], [0.021439, 2.928901, 22.747613], [1.202625, 1.642899, 24.539342], [1.184312, 1.650252, 32.802714], [1.188721, 1.647657, 41.073396], [4.048974, 1.207901, 25.019646], [4.022312, 1.187748, 33.22025], [4.026906, 1.192576, 41.49697], [3.959687, 1.1704, 0.363812], [1.647833, 4.473342, 24.52114], [1.653688, 4.488252, 32.802714], [1.651285, 4.486581, 41.0671], [4.485283, 4.042411, 25.006323], [4.491688, 4.025748, 33.22025], [4.48912, 4.03057, 41.492714], [4.436145, 4.060483, 0.293783], [0.330976, 0.02752, 26.82564], [0.313912, 0.040249, 35.079773], [0.323239, 0.028375, 43.35269], [2.519438, 2.869526, 26.827445], [2.524088, 2.878249, 35.079773], [2.52176, 2.889553, 43.352844], [1.196678, 1.641209, 29.107951], [1.184312, 1.650252, 37.356831], [1.192074, 1.656243, 45.636435], [4.035706, 1.196357, 28.67012], [4.022312, 1.187748, 36.939295], [4.035194, 1.20486, 45.166981], [1.6488, 4.479098, 29.11021], [1.653688, 4.488252, 37.356831], [1.65515, 4.487264, 45.657751], [4.485946, 4.034676, 28.674522], [4.491688, 4.025748, 36.939295], [4.496668, 4.028529, 45.200383], [5.377449, 5.65855, 22.705409], [5.362829, 5.641144, 30.949585], [5.362088, 5.635751, 39.216354], [5.374477, 5.68237, 47.469469], [3.155106, 2.799221, 30.950031], [3.151912, 2.797751, 39.216354], [3.191877, 2.802704, 47.491799], [0.000366, 0.003872, 24.762737], [0.0, 0.0, 33.011482], [0.002701, 0.001385, 41.284039], [2.853896, 2.832249, 24.768187], [2.838, 2.838, 33.011482], [2.836719, 2.840084, 41.285339], [2.828542, 2.83489, 0.018572], [0.007439, -0.00033, 28.886684], [0.0, 0.0, 37.148063], [-0.003964, 0.005847, 45.417552], [2.83896, 2.838917, 28.887442], [2.838, 2.838, 37.148063], [2.849018, 2.839038, 45.422438], [2.846104, 5.588036, 26.834476], [2.826014, 5.573746, 35.079773], [2.832482, 5.579331, 43.344295], [0.005105, 2.747108, 26.834317], [0.011986, 2.735746, 35.079773], [0.004617, 2.745004, 43.346201], [2.832063, 0.024442, 22.706405], [2.849774, 0.097878, 30.951765], [2.849986, 0.102254, 39.216354], [2.829898, 0.074418, 47.495947], [5.669183, 2.934854, 30.95078], [5.664014, 2.940254, 39.216354], [5.689712, 2.927326, 47.441322]]}}, "run_times": ["r²SCAN relaxation of a strained layer in the DFT code, 4 runs (20 atoms): 35 to 109 s each on 16 vCPUs (AMD EPYC, Intel Xeon).", "r²SCAN bands and permittivity of a strained layer in the DFT code, 2 runs (20 atoms): 110 to 114 s each on 16 vCPUs (AMD EPYC, Intel Xeon).", "r²SCAN, HSE06, dielectric-dependent hybrid and spin–orbit levels of a strained layer in the DFT code, 2 runs (20 atoms): 254 to 405 s each on 16 vCPUs (Intel Xeon).", "r²SCAN relaxation of the superlattice (120 atoms): 523 s on 16 vCPUs (Intel Xeon)."]}